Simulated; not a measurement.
{"formula": "La2Ni3Al5", "space_group": "Cmc2_1", "property": "relaxed structure and formation energy", "method": {"name": "r²SCAN", "program": "dft", "known_error": "On alloys and other crystals with few anions or none in our tests, it missed measured formation enthalpies by 0.05 eV per atom and volumes by 1.5% on average. Its competing phases and elements may have used any of our builds. Put on one zero, their energies agreed within 0.13 meV per atom in nine of ten, but about one magnetic run in fifty ended in another state."}, "notes": ["A learned potential took the relaxation's first steps, and DFT finished it. No distortion of lower symmetry was looked for, except any that an order of spins or orbitals brings, so the crystal may be unstable against one.", "The hull is built from a list of measured and predicted phases of these elements, in the same method. Most of those were relaxed by a learned potential and then loosely by DFT, which in a few left the potential's cell as it was.", "In our tests the cohesive energies of 22 transition metals missed by 0.4 eV per atom on average, and a compound carries its elements' errors in proportion.", "The states at the Fermi level are averaged over about 0.1 eV.", "A label such as La1 counts that element's sites, in the structure's order.", "The formation energy is relative to double hcp La, ferromagnetic fcc Ni and fcc Al.", "Our list of phases has no other structure of this formula, so none was compared."], "values": {"formation_energy_eV_per_atom": -0.479, "energy_above_hull_meV_per_atom": 158, "cohesive_energy_eV_per_atom": 4.46, "band_gap_eV": 0.0, "states_at_fermi_level_per_eV_per_atom": 0.65, "unenhanced_sommerfeld_coefficient_mJ_per_K2_per_mol_of_atoms": 1.54, "density_g_per_cm3": 5.47, "volume_Å3_per_atom": 17.86, "magnetic_order": "none", "dimensions_of_bonding": 3, "is_polar": true, "nearest_neighbours_Å": {"Ni–Al": 2.42, "La–Ni": 2.6}, "neighbours": {"La1": "5 Ni (1 at 2.60, 2 at 2.97 and 2 at 3.22 Å), 8 Al at 3.14 to 3.40 Å and 2 La at 3.66 Å", "La2": "4 Ni (2 at 2.94 and 2 at 3.19 Å) and 11 Al at 3.03 to 3.67 Å [2 more Ni at 3.59 to 3.62 Å]", "Ni1": "6 Al (4 at 2.56 to 2.62 and 2 at 2.99 Å) and 3 La (1 at 2.60 and 2 at 2.94 Å)", "Ni2": "7 Al at 2.42 to 2.62 Å and 2 La at 3.19 Å", "Ni3": "5 Al at 2.47 to 2.84 Å and 4 La (2 at 2.97 and 2 at 3.22 Å)", "Al1": "3 Ni (2 at 2.48 and 1 at 2.56 Å), 5 Al (1 at 2.95, 2 at 2.99 and 2 at 3.18 Å) and 4 La (2 at 3.14, 1 at 3.17 and 1 at 3.21 Å)", "Al2": "4 Ni (2 at 2.54 and 2 at 2.62 Å), 5 Al (1 at 2.61 and 4 at 3.01 Å) and 3 La (2 at 3.13 and 1 at 3.19 Å)", "Al3": "3 Ni (2 at 2.51 and 1 at 2.54 Å), 4 Al (1 at 2.61, 1 at 2.95 and 2 at 3.01 Å) and 3 La (2 at 3.07 and 1 at 3.13 Å)", "Al4": "4 Ni (1 at 2.42, 1 at 2.54 and 2 at 2.99 Å, the nearest two 137° apart), 7 Al at 3.01 to 3.37 Å and 4 La (2 at 3.40, 1 at 3.43 and 1 at 3.67 Å)", "Al5": "4 Ni (1 at 2.47, 2 at 2.60 and 1 at 2.84 Å), 2 Al at 2.99 Å and 5 La (1 at 3.03, 2 at 3.14 and 2 at 3.21 Å)"}, "lowest_mixture_of_other_formulas": [{"formula": "LaNi2Al3", "space_group": "Cmcm", "share_of_atoms": 0.6, "formation_energy_eV_per_atom": -0.654, "structure_is_from": "the Materials Project"}, {"formula": "LaNiAl2", "space_group": "Cmcm", "share_of_atoms": 0.4, "formation_energy_eV_per_atom": -0.611, "structure_is_by_analogy": true}], "energy_above_that_mixture_meV_per_atom": 158}, "structure": {"cell": {"a": 4.219, "b": 24.956, "c": 6.784}, "sites": [["La", "4a", 0, 0.0275, 0], ["La", "4a", 0, 0.3253, 0.0826], ["Ni", "4a", 0, 0.1093, 0.7638], ["Ni", "4a", 0, 0.2704, 0.5942], ["Ni", "4a", 0, 0.4475, 0.7943], ["Al", "4a", 0, 0.0978, 0.3895], ["Al", "4a", 0, 0.2071, 0.902], ["Al", "4a", 0, 0.2128, 0.2863], ["Al", "4a", 0, 0.367, 0.5643], ["Al", "4a", 0, 0.4448, 0.1587]], "relaxed_in": "r²SCAN", "before_relaxation": {"source": "a guess, made by putting other elements into a known structure and scaling its cell", "space_group": "Cmc2_1", "cell": {"a": 4.203, "b": 24.65, "c": 6.895}, "sites": [["La", "4a", 0, 0.0297, 0], ["La", "4a", 0, 0.3263, 0.1004], ["Ni", "4a", 0, 0.1098, 0.7654], ["Ni", "4a", 0, 0.2692, 0.6077], ["Ni", "4a", 0, 0.4533, 0.79], ["Al", "4a", 0, 0.0949, 0.3949], ["Al", "4a", 0, 0.2058, 0.9058], ["Al", "4a", 0, 0.2105, 0.3051], ["Al", "4a", 0, 0.3717, 0.5595], ["Al", "4a", 0, 0.4496, 0.1667]]}}, "notes_on_the_results": {"notes": ["No lower state came from starting with parallel or opposed spins."]}, "run_times": {"relaxation_and_ground_state": ["The learned potential PET-OMat, first guess at the structure, which DFT may not use (20 atoms): 11 s on 4 vCPUs (AMD EPYC).", "r²SCAN single point, 2 runs (20 atoms): 39 s (120 k-points, light settings) and 64 s (36 k-points, spin-polarised) on 4 vCPUs (Intel Xeon).", "r²SCAN single point, 9 runs: from 16 s (20 atoms, 120 k-points, spin-polarised, light settings) to 68 s (40 atoms, 60 k-points, spin-polarised, light settings) on 16 vCPUs, summing to 6.3 min.", "r²SCAN relaxation (20 atoms, 120 k-points, 5 steps): 15 s on 16 vCPUs (AMD EPYC).", "r²SCAN single point with band energies (20 atoms, 120 k-points, bands at 125 k-points): 43 s on 16 vCPUs (Intel Xeon).", "Together these used 2.1 vCPU-hours."]}}